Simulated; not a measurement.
{"formula": "ZnZrF6", "space_group": "Fm-3m", "property": "Seebeck coefficient against doping and temperature", "of": {"carriers": "holes"}, "method": {"name": "Boltzmann equation at a constant relaxation time, on HSE06's bands with spin–orbit coupling, as our own script fitted them to its levels and r²SCAN's", "program": "The DFT code and BoltzTraP2 26.3.1", "known_error": "In our only tests with gaps over 1 eV in r²SCAN, on three oxides and TiCoSb, whose gaps reach 2.2 eV, it fell short of all 14 measured coefficients, typically by a third."}, "notes": ["BoltzTraP2 interpolated the bands from 114 k-points that symmetry leaves distinct, and misses further points near the edges by about 1 meV.", "Each mass is that of one parabolic band with as many holes and the same conductivity or Seebeck coefficient.", "While one sign of carrier conducts, the coefficient depends on how the relaxation time changes with energy, and not on its length. The second set of values has scattering in proportion to the density of states, which in doped crystals missed measurements by more, nearly always falling short, and sometimes had the wrong sign.", "Doping only moves the Fermi level in the static crystal's bands, which is crude at 10²¹ per cm³. Phonon drag and polarons are left out, and whether the crystal can be so doped or so heated isn't calculated.", "The remaining notes are on the crystal's structure and ground state.", "The gap of a halide in r²SCAN is typically 25 to 35% too narrow, by our tests."], "caution": "Some of these results are doubtful; see the notes after them.", "structure": {"cell": {"a": 8.054}, "sites": [["Zn", "4a", 0, 0, 0], ["Zr", "4b", 0.5, 0.5, 0.5], ["F", "24e", 0.2502, 0, 0]], "relaxed_in": "r²SCAN", "starting_structure": "a calculated one from the Materials Project"}, "values": {"net_doping_per_cm3": [1e+18, 1e+19, 1e+20, 1e+21], "seebeck_coefficient_microvolt_per_K": {"300 K": [765, 567, 369, 173], "600 K": [821, 623, 424, 225], "900 K": [848, 650, 451, 252]}, "seebeck_coefficient_with_scattering_by_density_of_states_microvolt_per_K": {"300 K": [731, 533, 339, 164], "600 K": [814, 616, 418, 223], "900 K": [850, 652, 453, 256]}, "conductivity_over_relaxation_time_1e18_per_ohm_m_s": {"300 K": [0.02, 0.2, 2.0, 20], "600 K": [0.019, 0.19, 1.9, 18], "900 K": [0.017, 0.17, 1.7, 17]}, "fermi_level_below_the_valence_band_top_eV": {"300 K": [-0.16, -0.1, -0.04, 0.03], "600 K": [-0.38, -0.26, -0.14, -0.01], "900 K": [-0.61, -0.43, -0.25, -0.06]}, "conductivity_mass_in_electron_masses": {"300 K": [1.4, 1.4, 1.4, 1.4], "600 K": [1.5, 1.5, 1.5, 1.5], "900 K": [1.6, 1.6, 1.6, 1.7]}, "seebeck_mass_in_electron_masses": {"300 K": [8.2, 8.2, 8.1, 7.6], "600 K": [6.3, 6.3, 6.3, 6.0], "900 K": [5.2, 5.2, 5.2, 5.0]}, "highest_power_factor_over_relaxation_time_1e10_W_per_m_K2_s": {"300 K": 59, "600 K": 93, "900 K": 110}, "doping_at_that_power_factor_per_cm3": {"300 K": 1e+21, "600 K": 1e+21, "900 K": 1e+21}, "seebeck_coefficient_at_that_power_factor_microvolt_per_K": {"300 K": 173, "600 K": 225, "900 K": 252}, "gap_of_these_bands_eV": 8.65}, "ground_state": {"method": "r²SCAN", "program": "dft", "energy_above_hull_meV_per_atom": 19, "magnetic_order": "none"}, "notes_on_the_results": {"notes": ["The bands are r²SCAN's, corrected by a fit to HSE06's own levels at 54 k-points. Near the edges the fit misses a point that is left out of it by about 7 meV, on average.", "The bands have a gap of 8.65 eV, against a gap of 6.76 eV in r²SCAN with spin–orbit coupling.", "Within 0.3 eV of their top, the valence bands have maxima at L (4 valleys) and at L (4 valleys, 0.04 eV lower). Valleys with a barrier of under 15 meV between them count as one.", "The highest power factor is sought among the dopings of 10¹⁷ to 10²¹ per cm³ that give the coefficient the carriers' own sign, and leave the Fermi level within 0.5 eV of the gap. At 300, 600 and 900 K it is still rising at one of those limits."]}, "run_times": {"this_property": ["r²SCAN+SOC single point with band energies, 5 runs (8 atoms, 4×4×4 k-mesh): from 6 s (bands at 3 k-points) to 11 s (bands at 19 k-points) on 4 vCPUs (AMD EPYC), summing to 42 s.", "r²SCAN+SOC single point with band energies (8 atoms, 4×4×4 k-mesh, bands at 102 k-points): 37 s on 16 vCPUs (Intel Xeon).", "Gaussian-process model of a hybrid's correction to the bands, 4 runs: 1 to 2 s each on 4 vCPUs, summing to 6 s.", "HSE06+SOC single point with band energies, 3 runs (8 atoms, 4×4×4 k-mesh, light settings): from 25 s to 42 s (both of those: bands at 14 k-points) on 16 vCPUs (AMD EPYC), summing to 1.8 min.", "BoltzTraP2, band interpolation and Boltzmann transport (8 atoms, 14 bands, 114 irreducible k-points): 7 s on 4 vCPUs (Intel Xeon).", "BoltzTraP2, band interpolation and search for valleys (8 atoms, 14 bands, 114 irreducible k-points): 3 s on 4 vCPUs (Intel Xeon).", "Together these used 42 vCPU-minutes."]}}